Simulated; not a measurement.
{"formula": "CsCaBiCl6", "space_group": "P312", "property": "effective masses", "method": {"name": "r²SCAN+rVV10 without spin–orbit coupling or phonons, as the bare bands' conductivity masses, averaged over each edge's carriers at 300 K", "program": "The DFT code and BoltzTraP2 26.3.1"}, "notes": ["A carrier's mass is the harmonic mean over directions.", "The distance to the next band is the least at one k-point, among the states within 0.1 eV of the edge.", "A density-of-states mass gives the effective density of states at 300 K, and can lie under the conductivity mass where a band isn't parabolic.", "Spin–orbit coupling on its heavy atoms can change the masses markedly.", "Coordinates of k are in the reciprocal axes of the conventional cell.", "The remaining notes are on the crystal's structure and ground state.", "Without spin–orbit coupling, the gap in r²SCAN+rVV10 of a compound of Pb, Bi or Po can be far wider than the real one, as it is in PbTe and Bi₂Te₃.", "With spin–orbit coupling a gap in r²SCAN+rVV10 is usually too narrow, so it needn't be nearer the real one than the gap without."], "caution": "Some of these results are doubtful; see the notes after them.", "structure": {"cell": {"a": 7.129, "c": 7.372}, "sites": [["Cs", "1a", 0, 0, 0], ["Ca", "1d", "1/3", "2/3", 0.5], ["Bi", "1f", "2/3", "1/3", 0.5], ["Cl", "6l", 0.3794, 0.0011, 0.7122]], "relaxed_in": "r²SCAN+rVV10", "starting_structure": "a calculated one from the Alexandria database"}, "values": {"electron_mass_mₑ": 1.4, "electron_masses_by_direction_mₑ": {"in the ab plane": 1.4, "along c": 1.2}, "electron_density_of_states_mass_mₑ": 2.0, "effective_density_of_conduction_states_at_300_K_per_cm3": 6.9e+19, "conduction_bottom_at": "near k = (0.33, 0.33, 0.24)", "distance_to_the_next_conduction_band_eV": 0.28, "hole_mass_mₑ": 16, "hole_masses_by_direction_mₑ": {"in the ab plane": 12, "along c": 35}, "hole_density_of_states_mass_mₑ": 13, "effective_density_of_valence_states_at_300_K_per_cm3": 1.2e+21, "valence_top_at": "H", "distance_to_the_next_valence_band_eV": 0.67}, "ground_state": {"method": "r²SCAN+rVV10", "program": "dft", "energy_above_hull_meV_per_atom": 38, "magnetic_order": "none"}, "notes_on_the_results": {"on_the_method": {"known_error": "We have no test on bands as narrow as its holes', whose masses depend strongly on the functional, and whose real carriers often hop as small polarons."}}, "run_times": {"this_property": ["r²SCAN+rVV10 single point with band energies, 2 runs (9 atoms, 48 k-points): 8 s (bands at 2 k-points) and 18 s (bands at 33 k-points) on 4 vCPUs (Intel Xeon).", "r²SCAN+rVV10 single point with band energies, 4 runs (9 atoms, 48 k-points): from 4 s (bands at 50 k-points) to 34 s (bands at 320 k-points) on 16 vCPUs, summing to 71 s.", "BoltzTraP2, band interpolation and Boltzmann transport (9 atoms, 4 bands, 230 irreducible k-points): 4 s on 4 vCPUs (Intel Xeon).", "Together these used 21 vCPU-minutes."]}}